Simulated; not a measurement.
{"formula": "Lu3IrO7", "space_group": "P2_1/m", "property": "phonon spectrum", "method": {"name": "harmonic phonons by finite displacements in r²SCAN", "program": "Our DFT code for the forces and phonopy 4.13 for the interpolation, with our own scripts for the force constants and sums", "known_error": "In our tests of r²SCAN, 11 of 136 crystals with a measured structure had an imaginary mode, and in 7 crystals whose lowest mode was at 20i to 73i cm⁻¹, VASP's lay within 9 cm⁻¹ of it."}, "notes": ["The force constants are from frozen waves at 8 distinct wavevectors, on a superlattice that is at least 12 Å across.", "The LO–TO splitting is from Born charges and ε∞ found by perturbation theory in our DFT code with PBEsol+U, on the crystal as relaxed in PBEsol+U, with a U of 2.5 eV on Ir, so the longitudinal modes and the highest frequency are less sure than the rest.", "The zone's boundary is listed only where a wave doubles the cell.", "The dispersion's lines are in the reciprocal axes of the conventional cell, and run from Γ up to the wave that doubles the primitive cell. A point with * is interpolated, which is least sure for the lowest branches, and can make a real mode imaginary. At ζ = 0 the longitudinal modes have their shift for that direction.", "A negative frequency is an imaginary one.", "Wavevectors q are in the reciprocal axes of the conventional cell.", "The values leave out spin–orbit coupling.", "The remaining notes are on the crystal's structure and ground state.", "The magnetic orders were compared without spin–orbit coupling, which is strong on Ir, and can change which is lowest.", "r²SCAN can choose the wrong magnetic order, or give one to a crystal that really has none."], "caution": "Some of these results are doubtful; see the notes after them.", "values": {"has_imaginary_modes": true, "most_imaginary_frequency_cm-1": -89, "most_imaginary_at": "q = (1/2, 0, 0)", "highest_frequency_cm-1": 812, "optical_frequencies_at_gamma_cm-1": [-57, -46, 74, 90, 93, 96, 99, 110, 114, 116, 125, 136, 139, 141, 146, 152, 167, 168, 169, 171, 176, 185, 206, 224, 235, 279, 280, 293, 308, 320, 321, 329, 343, 343, 350, 364, 370, 384, 384, 389, 392, 413, 418, 434, 437, 448, 463, 490, 495, 512, 526, 534, 561, 565, 608, 622, 626, 661, 663, 717, 737, 782, 812], "frequencies_at_zone_boundary_cm-1": {"q = (1/2, 0, 0)": [-89, -34, 65, 66, 73, 73, 80, 92, 99, 103, 106, 112, 117, 127, 129, 130, 131, 133, 148, 150, 168, 171, 187, 193, 203, 224, 228, 254, 268, 283, 294, 307, 316, 324, 330, 346, 350, 361, 377, 378, 384, 388, 396, 399, 403, 416, 425, 426, 465, 479, 479, 501, 526, 536, 543, 548, 581, 616, 616, 657, 679, 703, 742, 744, 795, 805], "q = (0, 0, 1/2)": [-78, -64, 54, 64, 66, 67, 72, 100, 104, 107, 112, 114, 118, 121, 123, 126, 136, 138, 141, 145, 167, 175, 175, 185, 198, 225, 233, 261, 278, 284, 290, 292, 321, 323, 338, 341, 348, 355, 370, 381, 389, 390, 392, 406, 407, 412, 426, 452, 469, 475, 481, 505, 525, 536, 564, 578, 591, 604, 626, 643, 659, 682, 714, 738, 780, 811], "q = (0, 1/2, 1/2)": [-69, -69, 65, 65, 84, 84, 91, 91, 96, 96, 112, 112, 116, 116, 135, 135, 143, 143, 161, 161, 165, 165, 176, 176, 185, 185, 259, 259, 267, 267, 303, 303, 312, 312, 326, 326, 360, 360, 386, 386, 392, 392, 400, 400, 416, 416, 436, 436, 483, 483, 492, 492, 519, 519, 545, 545, 602, 602, 647, 647, 653, 653, 738, 738, 795, 795], "q = (1/2, 1/2, 0)": [-62, -62, 70, 70, 85, 85, 92, 92, 98, 98, 109, 109, 118, 118, 133, 133, 151, 151, 158, 158, 175, 175, 176, 176, 192, 192, 247, 247, 269, 269, 293, 293, 304, 304, 329, 329, 361, 361, 375, 375, 396, 396, 400, 400, 418, 418, 442, 442, 463, 463, 493, 493, 513, 513, 552, 552, 582, 582, 640, 640, 687, 687, 751, 751, 793, 793], "q = (1/2, 0, 1/2)": [-58, -47, 19, 83, 87, 87, 90, 92, 94, 102, 102, 110, 112, 117, 122, 126, 131, 141, 155, 160, 162, 162, 176, 201, 207, 218, 229, 255, 255, 292, 298, 303, 303, 315, 334, 335, 350, 365, 369, 384, 384, 391, 394, 401, 409, 417, 422, 452, 457, 481, 482, 484, 533, 549, 571, 572, 580, 600, 620, 664, 678, 701, 744, 744, 788, 804], "q = (1/2, 1/2, 1/2)": [-52, -52, 74, 74, 87, 87, 96, 96, 101, 101, 105, 105, 111, 111, 125, 125, 133, 133, 160, 160, 184, 184, 184, 184, 188, 188, 238, 238, 267, 267, 294, 294, 312, 312, 328, 328, 361, 361, 386, 386, 392, 392, 406, 406, 417, 417, 443, 443, 467, 467, 483, 483, 525, 525, 555, 555, 593, 593, 642, 642, 687, 687, 748, 748, 793, 793], "q = (0, 1/2, 0)": [-49, -49, 67, 67, 69, 69, 89, 89, 107, 107, 115, 115, 118, 118, 139, 139, 145, 145, 148, 148, 165, 165, 177, 177, 183, 183, 248, 248, 281, 281, 303, 303, 311, 311, 327, 327, 360, 360, 373, 373, 392, 392, 405, 405, 417, 417, 442, 442, 463, 463, 497, 497, 519, 519, 540, 540, 577, 577, 640, 640, 654, 654, 741, 741, 796, 796]}, "dispersion_cm-1": {"(ζ, 0, 0)": {"ζ = 0": [-57, 0, 0, 0, 30, 74, 90, 93, 96, 99, 114, 116, 119, 125, 136, 141, 146, 146, 152, 168, 169, 169, 176, 180, 193, 206, 224, 235, 279, 282, 308, 320, 321, 329, 338, 343, 343, 350, 368, 370, 384, 384, 392, 409, 413, 418, 434, 444, 463, 464, 495, 504, 512, 534, 536, 561, 566, 609, 622, 625, 663, 717, 720, 737, 782, 812], "ζ = 1/4*": [-69, -8, 41, 46, 68, 69, 78, 89, 96, 97, 109, 116, 118, 118, 123, 135, 143, 144, 146, 161, 164, 179, 186, 187, 191, 224, 228, 240, 276, 280, 296, 312, 324, 329, 336, 348, 348, 353, 359, 379, 384, 384, 398, 401, 406, 416, 431, 442, 463, 467, 485, 505, 516, 539, 540, 550, 576, 612, 617, 652, 660, 712, 731, 741, 788, 808], "ζ = 1/2": [-89, -34, 65, 66, 73, 73, 80, 92, 99, 103, 106, 112, 117, 127, 129, 130, 131, 133, 148, 150, 168, 171, 187, 193, 203, 224, 228, 254, 268, 283, 294, 307, 316, 324, 330, 346, 350, 361, 377, 378, 384, 388, 396, 399, 403, 416, 425, 426, 465, 479, 479, 501, 526, 536, 543, 548, 581, 616, 616, 657, 679, 703, 742, 744, 795, 805]}, "(0, ζ, 0)": {"ζ = 0": [-57, -46, 0, 0, 0, 74, 90, 93, 96, 101, 110, 114, 116, 125, 137, 139, 141, 149, 152, 167, 168, 169, 171, 176, 185, 206, 224, 235, 280, 293, 308, 320, 321, 328, 343, 343, 344, 350, 364, 370, 384, 389, 392, 393, 418, 434, 437, 446, 448, 463, 490, 495, 512, 526, 539, 561, 565, 608, 625, 635, 661, 663, 717, 765, 782, 812], "ζ = 1/4*": [-54, -46, 34, 37, 63, 78, 87, 90, 96, 109, 111, 114, 115, 121, 136, 138, 142, 155, 156, 161, 161, 164, 168, 174, 184, 211, 221, 247, 277, 292, 296, 309, 323, 325, 335, 340, 354, 355, 363, 374, 374, 390, 396, 408, 419, 430, 435, 445, 457, 463, 494, 495, 511, 528, 544, 550, 561, 598, 633, 637, 657, 660, 724, 758, 785, 807], "ζ = 1/2": [-49, -49, 67, 67, 69, 69, 89, 89, 107, 107, 115, 115, 118, 118, 139, 139, 145, 145, 148, 148, 165, 165, 177, 177, 183, 183, 248, 248, 281, 281, 303, 303, 311, 311, 327, 327, 360, 360, 373, 373, 392, 392, 405, 405, 417, 417, 442, 442, 463, 463, 497, 497, 519, 519, 540, 540, 577, 577, 640, 640, 654, 654, 741, 741, 796, 796]}, "(0, 0, ζ)": {"ζ = 0": [-57, 0, 0, 0, 42, 75, 90, 93, 96, 99, 114, 116, 117, 125, 136, 141, 146, 152, 152, 168, 169, 170, 172, 176, 188, 206, 224, 235, 279, 288, 305, 320, 321, 327, 329, 343, 343, 350, 370, 370, 384, 384, 389, 392, 413, 418, 434, 440, 463, 477, 495, 505, 512, 534, 552, 561, 579, 622, 625, 637, 662, 663, 717, 737, 782, 812], "ζ = 1/4*": [-64, -38, 38, 39, 64, 70, 72, 86, 100, 102, 111, 113, 119, 121, 127, 136, 142, 146, 148, 161, 168, 173, 173, 183, 190, 224, 230, 233, 280, 285, 302, 311, 323, 325, 331, 342, 346, 357, 368, 374, 376, 388, 391, 398, 412, 419, 424, 459, 466, 467, 488, 499, 522, 545, 559, 565, 578, 619, 624, 640, 660, 674, 715, 737, 781, 811], "ζ = 1/2": [-78, -64, 54, 64, 66, 67, 72, 100, 104, 107, 112, 114, 118, 121, 123, 126, 136, 138, 141, 145, 167, 175, 175, 185, 198, 225, 233, 261, 278, 284, 290, 292, 321, 323, 338, 341, 348, 355, 370, 381, 389, 390, 392, 406, 407, 412, 426, 452, 469, 475, 481, 505, 525, 536, 564, 578, 591, 604, 626, 643, 659, 682, 714, 738, 780, 811]}}, "density_of_states": {"bin_width_cm-1": 50, "percent_of_modes": [1, 10, 15, 10, 3, 6, 8, 10, 7, 5, 4, 4, 3, 3, 3, 3, 1], "percent_imaginary": 3.0}, "mean_frequency_cm-1": null, "zero_point_energy_meV_per_atom": null, "vibrational_entropy_J_per_K_mol_atoms": null, "isochoric_heat_capacity_J_per_K_mol_atoms": null}, "structure": {"cell": {"a": 6.183, "b": 7.213, "c": 6.373, "beta": 109.15}, "sites": [["Lu", "2a", 0, 0, 0], ["Lu", "2e", 0.0655, 0.25, 0.5127], ["Lu", "2e", 0.5134, 0.25, 0.0568], ["Ir", "2d", 0.5, 0, 0.5], ["O", "2e", 0.146, 0.25, 0.872], ["O", "2e", 0.4047, 0.25, 0.3895], ["O", "2e", 0.8931, 0.25, 0.16], ["O", "4f", 0.1861, 0.539, 0.4603], ["O", "4f", 0.4164, 0.5346, 0.1698]], "relaxed_in": "r²SCAN", "starting_structure": "a guess, made by putting other elements into another crystal's structure, and relaxing or resizing it with learned potentials"}, "ground_state": {"method": "r²SCAN", "program": "our DFT code", "energy_above_hull_meV_per_atom": 33, "magnetic_order": "antiferromagnetic"}, "notes_on_the_results": {"notes": ["There are imaginary modes at 8 of the 8 wavevectors that were calculated. The lowest calculated mode is 89i cm⁻¹ at q = (1/2, 0, 0). It has 52% of its kinetic energy on O and 48% on Lu. O moves furthest. So the crystal would distort at 0 K, unless zero-point motion prevents it. Heat can make such a structure stable, which harmonic phonons can't show.", "The optical frequencies at Γ are without the shift of the longitudinal modes, which takes none above the highest.", "The sums over the modes don't count as values, since they need every mode to be real. With every imaginary mode, which is 3.0% of all, taken as a real one of the same size, the sums over the zone give a mean frequency of 330 cm⁻¹, a zero-point energy of 61.5 meV per atom, and at 298 K an entropy of 22.6 and a heat capacity of 19.6 J/(K·mol of atoms).", "The forces are those of its calculated antiferromagnetic order at 0 K.", "The remaining notes are on the crystal's structure and ground state.", "The crystal's relaxation began in space group Cmcm with 22 atoms in the primitive cell, and didn't keep that symmetry.", "The pattern of the opposed spins is in doubt, since the order that was lowest in rougher runs seems to lack a change of structure by which the ground state gained.", "Against the structure on which the magnetic orders were first compared, the lowest one's relaxation strains the crystal by up to 1.9% and shifts atoms by up to 0.16 Å.", "The ground state's band edges weren't searched for again with spin–orbit coupling, so its gap with that may be too wide.", "Without a U, the gap in r²SCAN of a compound with moments on an open d shell can be several times too narrow.", "By the formula's charges, its Ir has four 5d electrons, and in an octahedron spin–orbit coupling usually leaves such an ion with no moment (J = 0). So the real crystal may well have no moments on Ir, and no order of them. In our tests K₂OsBr₆ and Ba₂YIrO₆ kept their moments even with the coupling, though both are really non-magnetic (Warzanowski et al., doi:10.1103/PhysRevB.108.125120, 2023; and Hammerath et al., arXiv:1707.06027, 2017)."]}, "run_times": {"this_property": ["Our DFT code, r²SCAN single point, 66 runs (44 atoms, 128 k-points, spin-polarised): 2.1 to 6.9 min each on 16 vCPUs (AMD EPYC), summing to 3.8 h.", "Our DFT code, r²SCAN single point, 110 runs (88 atoms, 64 k-points, spin-polarised): 2.7 to 8.0 min each on 32 vCPUs (AMD EPYC), summing to 6.4 h.", "Our DFT code, PBEsol+U single point, 4 runs (44 atoms, spin-polarised): from 20 s (24 k-points) to 73 s (96 k-points) on 16 vCPUs (AMD EPYC), summing to 2.6 min.", "Our DFT code, PBEsol+U search for the lowest filling of the orbitals (44 atoms, 4 k-points, spin-polarised, light settings): 57 s on 4 vCPUs (AMD EPYC).", "Our DFT code, PBEsol+U relaxation (44 atoms, 36 k-points, spin-polarised, 9 steps): 74 s on 16 vCPUs (AMD EPYC).", "Our DFT code, PBEsol+U single point with band energies, 3 runs (44 atoms, 72 k-points, spin-polarised): from 64 s (bands at 26 k-points) to 2.0 min (bands at 107 k-points) on 16 vCPUs (AMD EPYC), summing to 4.3 min.", "Our DFT code, PBEsol+U DFPT permittivity and Born charges with their ground state (44 atoms, 72 k-points, 192-point k-mesh for the field's response in a reduced basis, spin-polarised): 36 min on 32 vCPUs (AMD EPYC).", "phonopy, phonon spectrum and thermal properties from given force constants (22 atoms): 8 s on 4 vCPUs (AMD EPYC).", "phonopy, phonon density of states from given force constants (22 atoms): 4 s on 4 vCPUs (AMD EPYC).", "phonopy, phonon dispersion from given force constants (22 atoms): 2 s on 4 vCPUs (AMD EPYC).", "Together these used 286 vCPU-hours."]}}